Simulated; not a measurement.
{"formula": "BaYAlSe4", "space_group": "P2_1/m", "property": "electronic permittivity and Born charges", "method": {"name": "HSE06 perturbation theory, with the ions held, on the structure from r²SCAN+rVV10", "program": "dft", "known_error": "In our tests of HSE06 on 19 crystals without moments, the electronic permittivity was typically 2% from the measured one, and at worst 35% too low."}, "notes": ["The indices and the reflectance, at normal incidence, hold well below the gap and above the vibrations, and the polarisability is by Clausius and Mossotti's relation. A single permittivity is a mean over directions, and the single index and the reflectance follow from the mean electronic permittivity. The principal indices are listed lowest first, and the birefringence is their spread.", "Tensors have x along a and y in the plane of a and b, and a Born tensor is that of the atom at its site's listed position, with a row for each direction of the field. An element's sites are numbered in the structure's order.", "The remaining notes are on the crystal's structure and ground state.", "The gap in r²SCAN+rVV10 is typically 20 to 30% too narrow, by our tests."], "caution": "Some of these results are doubtful; see the notes after them.", "structure": {"cell": {"a": 6.741, "b": 6.951, "c": 8.671, "beta": 107.77}, "sites": [["Ba", "2e", 0.2454, 0.25, 0.0595], ["Y", "2e", 0.2265, 0.25, 0.5544], ["Al", "2e", 0.7703, 0.25, 0.6762], ["Se", "2e", 0.5531, 0.25, 0.4098], ["Se", "2e", 0.5766, 0.25, 0.86], ["Se", "4f", 0.012, 0.508, 0.7207]], "relaxed_in": "r²SCAN+rVV10", "starting_structure": "a calculated one from the Alexandria database"}, "values": {"electronic_permittivity": 5.68, "refractive_index": 2.38, "principal_refractive_indices": [2.334, 2.393, 2.421], "birefringence": 0.087, "reflectance_below_the_gap": 0.167, "electronic_polarisability_Å3_per_formula_unit": 28.1, "electronic_permittivity_tensor": [[5.82, 0, -0.12], [0, 5.73, 0], [-0.12, 0, 5.49]], "born_charges_e": [{"site": "Ba", "mean": 3.0, "tensor": [[2.55, 0, -0.08], [0, 2.51, 0], [-0.25, 0, 3.95]]}, {"site": "Y", "mean": 3.58, "tensor": [[4.18, 0, -0.37], [0, 3.54, 0], [-0.01, 0, 3.02]]}, {"site": "Al", "mean": 2.18, "tensor": [[2.63, 0, 0.14], [0, 2.07, 0], [-0.16, 0, 1.84]]}, {"site": "Se1", "mean": -2.26, "tensor": [[-2.43, 0, -0.31], [0, -1.92, 0], [-0.31, 0, -2.42]]}, {"site": "Se2", "mean": -2.24, "tensor": [[-2.71, 0, 0.27], [0, -1.65, 0], [0.46, 0, -2.37]]}, {"site": "Se3", "mean": -2.13, "tensor": [[-2.11, 0.29, 0.18], [0.26, -2.27, 0.21], [0.14, 0.15, -2.01]]}]}, "ground_state": {"method": "r²SCAN+rVV10", "program": "dft", "energy_above_hull_meV_per_atom": 64, "magnetic_order": "none"}, "notes_on_the_results": {"notes": ["The structure's stability wasn't tested in HSE06. In r²SCAN+rVV10 a vibration at Γ is imaginary, at 54i cm⁻¹."]}, "run_times": {"this_property": ["HSE06 single point (14 atoms, 18 k-points): 13 s on 16 vCPUs (AMD EPYC).", "HSE06 DFPT permittivity and Born charges with their ground state (14 atoms, 18 k-points, further k-points of its own for the field's response): 4.2 min on 32 vCPUs (Intel Xeon).", "Together these used 2.3 vCPU-hours."]}}